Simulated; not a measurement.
{"formula": "In2Zr2TiS6", "space_group": "C2/m", "property": "magnetic ground state among collinear orders", "method": {"name": "r²SCAN", "program": "dft", "known_error": "On metals with no moment on V to Ni or in an f shell in our tests, it told rightly whether a magnet has a net moment or is an antiferromagnet in 4 of 7, gave moments to 7 of 18 that have no magnetic order, and made weak magnets' moments several times too large. Its competing phases and elements may have used any of our builds. Put on one zero, their energies agreed within 0.13 meV per atom in nine of ten, but about one magnetic run in fifty ended in another state."}, "notes": ["The moments are spins alone, and a site's is that within a sphere whose radius is about 0.4 of its atom's shortest bond.", "Without a U, r²SCAN can turn an insulating sulfide or selenide with moments into a metal, as r²SCAN did GaV₄S₈ in our tests, though most such metals had no gap in HSE06 either.", "r²SCAN can give a metal moments that are too large, or that the real one lacks, and can choose the wrong order."], "caution": "Some of these results are doubtful; see the notes after them.", "values": {"magnetic_order": "antiferromagnetic", "kind_of_order_is_decided_in_this_method": true, "net_moment_μB_per_formula_unit": 0.0, "site_moments_μB": {"Ti": [0.81, -0.81]}, "list_of_orders": [{"order": "the ground state's order (spins opposed in half of the Ti–Ti pairs at 6.25 Å, all at 6.28 Å and all at 7.85 Å)", "energy_meV_per_magnetic_atom": -35}, {"order": "spins opposed in half of the Ti–Ti pairs at 6.25 Å, all at 6.28 Å and none at 7.85 Å", "energy_meV_per_magnetic_atom": -32}, {"order": "spins opposed in all of the Ti–Ti pairs at 6.25 Å, none at 6.28 Å and all at 7.85 Å", "energy_meV_per_magnetic_atom": -30}, {"order": "spins opposed in all of the Ti–Ti pairs at 6.25 Å, none at 6.28 Å and none at 7.85 Å", "energy_meV_per_magnetic_atom": -26}, {"order": "parallel spins", "energy_meV_per_magnetic_atom": 0}]}, "structure": {"cell": {"a": 6.273, "b": 10.81, "c": 7.855, "beta": 105.7}, "sites": [["In", "4g", 0, 0.1674, 0], ["Zr", "4h", 0, 0.3299, 0.5], ["Ti", "2c", 0, 0, 0.5], ["S", "4i", 0.2568, 0, 0.3065], ["S", "8j", 0.2326, 0.1641, 0.6982]], "relaxed_in": "r²SCAN", "starting_structure": "a calculated one from the Alexandria database"}, "ground_state": {"method": "r²SCAN", "program": "dft", "energy_above_hull_meV_per_atom": 43}, "notes_on_the_results": {"notes": ["By their coarse meshes of k-points, the list's energies can be several meV off.", "Spins are opposed in half of the Ti–Ti pairs at 6.25 Å and in all at 6.27 Å. The spins form alternating (1 1 −1) layers, 4.9 Å apart. With its spins parallel, the net moment is 1.30 μB per formula unit, which counts the spin outside the spheres too.", "This is the lowest state found from seven collinear starts. The list's distances and energies, per Ti, are from rougher runs with fewer k-points, on the structure relaxed from parallel spins. With the two compared states relaxed and with the full k-points, this state lies 31 meV per Ti below parallel spins. The list leaves out further states, from −5.5 up.", "By our own fit to the orders' energies, the Ti–Ti pairs at 6.25 Å favour opposed spins, yet this order has half of them parallel. So a non-collinear order, which this search leaves out, is likely to be lower."]}}